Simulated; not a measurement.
{"formula": "SrCaMnS3", "space_group": "Cmcm", "property": "magnetic ground state among collinear orders", "method": {"name": "r²SCAN", "program": "dft", "known_error": "On insulators without a U in our tests, it told rightly whether a magnet has a net moment or is an antiferromagnet in 124 of 135, missed measured ordered moments by 0.4 μB on average, and gave an order to 9 of 22 that really have none. Its competing phases and elements may have used any of our builds. Put on one zero, their energies agreed within 0.13 meV per atom in nine of ten, but about one magnetic run in fifty ended in another state."}, "notes": ["The moments are spins alone, and a site's is that within a sphere whose radius is about 0.4 of its atom's shortest bond.", "A label such as S2 counts that element's sites, in the structure's order."], "caution": "Some of these results are doubtful; see the notes after them.", "structure": {"cell": {"a": 4.019, "b": 13.203, "c": 10.769}, "sites": [["Sr", "4c", 0, 0.245, 0.25], ["Ca", "4a", 0, 0, 0], ["Mn", "4c", 0, 0.5234, 0.25], ["S", "4c", 0, 0.9209, 0.25], ["S", "8f", 0, 0.3647, 0.58]], "relaxed_in": "r²SCAN", "starting_structure": "a calculated one from the Open Quantum Materials Database"}, "values": {"magnetic_order": "antiferromagnetic", "kind_of_order_is_decided_in_this_method": true, "net_moment_μB_per_formula_unit": 0.0, "site_moments_μB": {"Mn": [3.99, -3.99], "S2": [0.05, -0.05]}, "list_of_orders": [{"order": "the ground state's order (spins opposed in all of the Mn–Mn pairs at 4.04 Å, none at 5.42 Å and half at 6.92 Å)", "energy_meV_per_magnetic_atom": -74}, {"order": "spins opposed in all of the Mn–Mn pairs at 4.04 Å, half at 5.42 Å and half at 6.92 Å", "energy_meV_per_magnetic_atom": -72}, {"order": "spins opposed in all of the Mn–Mn pairs at 4.04 Å, all at 5.42 Å and half at 6.92 Å", "energy_meV_per_magnetic_atom": -69}, {"order": "spins opposed in none of the Mn–Mn pairs at 4.04 Å, all at 5.42 Å and all at 6.92 Å", "energy_meV_per_magnetic_atom": -27}, {"order": "parallel spins", "energy_meV_per_magnetic_atom": 0}]}, "ground_state": {"method": "r²SCAN", "program": "dft", "energy_above_hull_meV_per_atom": 68}, "notes_on_the_results": {"notes": ["By their coarse meshes of k-points, the list's energies can be several meV off.", "Spins are opposed in all of the Mn–Mn pairs at 4.02 Å and in none at 5.42 Å. The spins form alternating (110) layers, 3.8 Å apart.", "This is the lowest state found from nine collinear starts. The list's distances and energies, per Mn, are from rougher runs with fewer k-points, on the structure relaxed from parallel spins. With the two compared states relaxed and with the full k-points, this state lies 79 meV per Mn below parallel spins. The list leaves out further states, from −26 up.", "Without a U, the gap in r²SCAN of a compound with moments on an open d shell can be several times too narrow."]}}